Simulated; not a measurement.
{"what": "The passage of one Sc atom through monolayer 1T-ZrS₂ with two S vacancies, one in each face and as close as they can be.", "series": ["Metals through monolayer 1T-ZrS₂ with two S vacancies, one in each face and as close as they can be (the metal changes)", "Sc through openings in monolayer 1T-ZrS₂ (the opening changes)", "Sc through sheets with two chalcogen vacancies, one in each face and as close as they can be (the sheet changes)"], "method": "Plane-wave PAW DFT in our DFT code, with a smooth cutoff about 330 eV, Gaussian smearing of 0.01 eV, a dipole correction and a search for lower electronic states at each minimum and top. Structures, and every value that names no other method, are from r²SCAN+rVV10 on Γ alone, at its own lattice constant. The values of HSE06+rVV10, rev-vdW-DF2, RPBE are single points at those structures, and not their own minima or saddles. HSE06's rVV10 has our DFT code's own fitted damping. RPBE has no dispersion. Each value under energies includes the change that r²SCAN+rVV10 gave on a Γ-centred 3×3 k-mesh. The periodic cell is neutral, with one guest, and the sheet free-standing, with no substrate, metal film or field. Energies are static, with no zero-point or thermal terms, and with collinear spin and no spin–orbit coupling.", "search": "The learned potential PET-MAD-S 1.6 proposed the structures: it dropped the atom on up to ten spots of each face (or of one, where they're alike) and put it at 16 random places in the sheet, all within 3.4 Å of the defect's middle, and relaxed 15 ways through, of which 2 had their minima relaxed in DFT. The minima and tops given here were then relaxed in r²SCAN+rVV10, with every atom free and the cell fixed, the tops by a climbing elastic band. The atom was also dropped into the widest channel in r²SCAN+rVV10 itself. The path is the lowest over all those hops, which may be joined through copies by symmetry. Hops that looked far lower than the highest weren't climbed. No path was tried on which the atom stays behind in place of one of the sheet's, so a lower route may exist. The landings and the path were chosen on the coarser k-mesh. In choosing the deepest minimum, three more within 0.15 eV of the lowest were also compared on the finer one.", "lab_check": "The barriers are unchecked, as we found no measured one for a metal's passage through a known opening. Against related measurements, mostly on supported sheets or bulk crystals, r²SCAN+rVV10 missed two of our marks. Taking a top under the free atom's energy plus 0.3 eV as passable, it gave 4 of 5 reported outcomes (3 of them inferred with DFT's help), but not the only one that was blocked, Au at bilayer silica. For K on graphene it gave a binding 46% (0.46 eV) stronger, and a height just over 7% lower, than those on graphite, against marks of 25% and 7%. It met our marks on 6 bond lengths in graphene's holes (1.2% off on average; 4 are EXAFS fits of N-doped carbon powders) and on adatoms' sites and magnetism (5 of 6 right, but not Co's site).", "known_errors": "The search can miss a lower path or minimum. A second one, with other random starts and twice the effort, moved 5 of 58 random cases' barriers by over 0.1 eV: one down by 0.4 eV (53%), and four up by 8 to 14%. Another learned potential led DFT to a barrier over 0.1 eV lower in 2 of 27 (by 4 to 5%), and to such a deeper minimum in 1 of 28 (by 7% of its binding). Cells about twice as large moved 10 barriers by 0.05 eV on average (1.5% of their mean, but 45% of the smallest), and their binding energies by up to 7%, though the cases that depend most on the k-mesh weren't among them. In 4 cases VASP, on the same structures, differed by up to 0.02 eV in the barrier (at most 8%) and up to 0.13 eV in the binding energy (29% of that one).", "definitions": "A minimum counts if the guest has pulled none of the sheet's atoms from its place and lies within 4.2 Å of the defect's axis, or else only where no other was found. A landing is the lowest such one that an atom dropped from that side relaxed into, which can lie within the sheet, or at which the proposed paths stopped at over 1.9 Å from the middle on that side, if the way from there has the same top. A barrier is the path's top over that landing, so it leaves out the energy to get away again afterwards. The binding energy is the free atom's and the empty sheet's, less that of the deepest minimum that counts, which needn't lie on the path. A height is over the sheet's middle plane, as that lies about the atom. The solid metal is hcp Sc.", "doubts": ["Some of these results are doubtful; see the notes after them."], "empty_sheet": {"cell": "Zr16S30", "unstrained_lattice_constant_A": 3.678, "faces_are_alike": true, "widest_straight_channel_radius_to_the_nuclei_A": 2.24, "cell_moment_muB": {"r²SCAN+rVV10": 2.0, "HSE06+rVV10": 2.0, "rev-vdW-DF2": 2.0, "RPBE": 2.0}, "about_the_moments": "On the finer k-mesh r²SCAN+rVV10 gives the cell 2.22 μB, so these moments, and the splitting of any levels, come partly from the coarser one.", "highest_filled_and_lowest_empty_level_from_the_upper_vacuum_eV": {"r²SCAN+rVV10": [-5.22, -5.12], "HSE06+rVV10": [-5.25, -4.98]}, "about": "This is the lowest form that was found from starts near the plain cut. One whose atoms have hopped to other sites could be lower.", "largest_move_as_the_opening_relaxed_A": 0.41}, "free_atom_moment_muB": {"r²SCAN+rVV10": 1.0, "HSE06+rVV10": 1.0, "rev-vdW-DF2": 1.0, "RPBE": 1.0}, "outcome": "A trap lies on the path, out of which the atom has to climb about 2.0 eV in r²SCAN+rVV10, more than the barrier from above. The highest hop stays outside the sheet, on one face, so the crossing itself is easier than the barrier. In its deepest minimum the guest has opened a bond of the sheet, and pushed one S 1.7 Å from its site. That minimum still counts, as each atom keeps at least half of its bonds.", "energies": {"barrier_from_above_eV": {"r²SCAN+rVV10": 1.07, "HSE06+rVV10": 1.09, "rev-vdW-DF2": 1.12, "RPBE": 1.17}, "top_over_the_free_atom_eV": {"r²SCAN+rVV10": -3.64, "HSE06+rVV10": -3.35, "rev-vdW-DF2": -3.73, "RPBE": -3.25}, "top_over_the_solid_metal_eV": {"r²SCAN+rVV10": 0.55}, "deepest_minimum_over_an_adatom_on_the_perfect_sheet_eV": {"HSE06+rVV10": -0.1, "rev-vdW-DF2": 0.07, "RPBE": -0.01}, "top_over_an_adatom_on_the_perfect_sheet_eV": {"r²SCAN+rVV10": 1.18, "HSE06+rVV10": 1.0, "rev-vdW-DF2": 1.19, "RPBE": 1.16}}, "landing_from_above": {"height_A": 2.31, "nearest_neighbours_A": {"S": [2.39, 2.48, 2.67], "Zr": [3.0, 3.13, 3.51]}, "guest_hirshfeld_moment_muB": 0.01, "guest_bader_charge_e": 1.41, "sheet_bonds_opened": ["S–Zr from 2.64 to 4.33 Å", "S–Zr from 2.64 to 4.48 Å"], "sheet_bonds_made": ["S–Zr from 4.62 to 2.71 Å", "S–Zr from 4.62 to 2.72 Å"], "largest_move_of_a_sheet_atom_A": 1.74, "cell_moment_muB": {"r²SCAN+rVV10": 1.0, "HSE06+rVV10": 1.0, "rev-vdW-DF2": 1.0, "RPBE": 1.0}, "highest_filled_and_lowest_empty_level_from_the_upper_vacuum_eV": {"r²SCAN+rVV10": [-5.22, -4.99], "HSE06+rVV10": [-5.33, -4.86]}}, "top_of_the_path": {"height_A": -2.26, "nearest_neighbours_A": {"S": [2.38, 2.41, 2.94], "Zr": [2.96, 3.14]}, "guest_hirshfeld_moment_muB": 0.17, "guest_bader_charge_e": 1.42, "sheet_bonds_opened": ["S–Zr from 2.54 to 3.89 Å", "S–Zr from 2.64 to 4.90 Å"], "sheet_bonds_made": ["S–Zr from 4.62 to 2.57 Å"], "largest_move_of_a_sheet_atom_A": 3.5, "cell_moment_muB": {"r²SCAN+rVV10": 1.0, "HSE06+rVV10": 1.0, "rev-vdW-DF2": 1.0, "RPBE": 1.0}, "about_the_moments": "On the finer k-mesh r²SCAN+rVV10 gives the cell 0.34 μB, so these moments, and the splitting of any levels, come partly from the coarser one.", "highest_filled_and_lowest_empty_level_from_the_upper_vacuum_eV": {"r²SCAN+rVV10": [-4.71, -4.51], "HSE06+rVV10": [-4.77, -4.38]}, "energy_of_bending_the_sheet_alone_eV": 1.78}, "lower_minimum_with_an_atom_of_the_sheet_out_of_its_place": {"under_the_deepest_that_counts_eV": 0.72, "height_A": 2.58, "from_the_axis_A": 2.77, "nearest_neighbours_A": {"S": [2.39, 2.4, 2.41], "Zr": [3.22, 3.26, 3.29]}, "sheet_bonds_opened": ["S–Zr from 2.60 to 4.44 Å", "S–Zr from 2.64 to 5.77 Å", "S–Zr from 2.54 to 4.44 Å"], "sheet_bonds_made": ["S–Zr from 4.45 to 2.61 Å", "S–Zr from 4.62 to 2.58 Å", "S–Zr from 6.01 to 2.69 Å"]}, "path": {"about": "From above to below, in r²SCAN+rVV10, without the finer mesh. Energies count from the landing from above, and the images' include the smearing's entropy.", "steps": [{"minimum_eV": 0.0, "height_A": 2.31, "nearest_neighbours_A": {"S": [2.39, 2.48, 2.67], "Zr": [3.0, 3.13, 3.51]}}, {"hop": "a copy of another by symmetry", "top_eV": 0.27, "images_height_A": [2.31, 2.29, 2.32, 2.33, 2.36, 2.36, 2.37, 2.19, 1.56], "images_eV": [0.0, 0.09, 0.19, 0.07, 0.12, 0.27, 0.08, 0.16, 0.13], "images_cell_moment_muB": [1.0, 1.0, 1.0, 1.0, 1.0, 1.0, 1.0, 1.0, 1.0], "its_dips_relaxed": [{"minimum_eV": -0.72, "height_A": 2.58, "nearest_neighbours_A": {"S": [2.39, 2.4, 2.41], "Zr": [3.22, 3.26, 3.29]}}, {"minimum_eV": 0.04, "height_A": 2.33, "nearest_neighbours_A": {"S": [2.41, 2.49, 2.71], "Zr": [3.02, 3.14, 3.56]}}]}, {"minimum_eV": 0.13, "height_A": 1.56, "nearest_neighbours_A": {"S": [2.4, 2.47, 2.52, 2.73], "Zr": [3.02, 3.11, 3.22]}}, {"hop": "a copy of another by symmetry", "top_eV": 0.87, "images_height_A": [1.56, 1.58, 1.41, 0.99, 1.05, 0.83, 0.18, -0.39, -1.11], "images_eV": [0.13, 0.46, 0.72, 0.87, 0.62, 0.53, 0.59, 0.52, 0.38], "images_cell_moment_muB": [1.0, 1.0, 1.0, 1.0, 1.0, 1.0, 1.0, 1.0, 1.0], "its_dips_relaxed": [{"minimum_eV": 0.5, "height_A": 0.8, "nearest_neighbours_A": {"S": [2.49, 2.52, 2.54, 2.55, 2.68], "Zr": [2.9, 3.22, 3.23]}}]}, {"minimum_eV": 0.38, "height_A": -1.11, "nearest_neighbours_A": {"S": [2.39, 2.44, 2.46, 2.53], "Zr": [3.01, 3.44, 3.56, 3.62]}}, {"hop": "a copy of another by symmetry", "top_eV": 0.98, "images_height_A": [-1.11, -1.53, -2.13, -2.55, -2.68, -2.76, -2.77], "images_eV": [0.38, 0.51, 0.98, 0.93, 0.77, 0.51, 0.38], "images_cell_moment_muB": [1.0, 1.0, 1.0, 1.0, 1.0, 1.0, 1.0]}, {"minimum_eV": 0.38, "height_A": -2.77, "nearest_neighbours_A": {"S": [2.42, 2.43, 2.46], "Zr": [2.87]}}, {"hop": "a copy of another by symmetry", "top_eV": 1.3, "images_height_A": [-2.77, -2.77, -2.78, -2.55, -2.45, -2.26, -2.27, -2.4], "images_eV": [0.38, 0.43, 0.61, 0.82, 1.01, 1.3, 0.63, 0.04], "images_cell_moment_muB": [1.0, 1.0, 1.0, 1.0, 1.0, 1.0, 1.0, 1.0]}, {"minimum_eV": 0.04, "height_A": -2.4, "nearest_neighbours_A": {"S": [2.4, 2.41, 2.41], "Zr": [3.1, 3.21, 3.25]}}, {"hop": "a copy of another by symmetry", "top_eV": 1.09, "images_height_A": [-2.4, -2.29, -2.15, -1.71, -1.95, -2.26, -2.22, -2.11], "images_eV": [0.04, 0.2, 0.48, 0.78, 1.09, 0.95, 0.95, 0.48], "images_cell_moment_muB": [1.0, 1.0, 1.0, 1.0, 1.0, 1.0, 1.0, 1.0]}, {"minimum_eV": 0.48, "height_A": -2.11, "nearest_neighbours_A": {"S": [2.44, 2.44], "Zr": [3.1, 3.1, 3.46]}}, {"hop": "climbed", "top_eV": 0.86, "images_height_A": [-2.11, -2.05, -2.23, -2.27, -2.34, -2.32, -2.33], "images_eV": [0.48, 0.63, 0.86, 0.82, 0.7, 0.64, 0.04], "images_cell_moment_muB": [1.0, 1.0, 1.0, 1.0, 1.0, 1.0, 1.0]}, {"minimum_eV": 0.04, "height_A": -2.33, "nearest_neighbours_A": {"S": [2.41, 2.48, 2.71], "Zr": [3.02, 3.14, 3.57]}}, {"hop": "not climbed, as it looked far lower than the highest"}, {"minimum_eV": 0.0, "height_A": -2.31, "nearest_neighbours_A": {"S": [2.39, 2.48, 2.67], "Zr": [3.0, 3.13, 3.51]}}], "crosses_this_far_from_the_axis_A": 2.5, "higher_paths_tops_eV": [1.65]}, "structures": {"about": "Cartesian positions in Å, from r²SCAN+rVV10, of the guest and of 24 of the sheet's atoms about its way.", "cell": [[14.714, 0.0, 0.0], [-7.357, 12.742, 0.0], [0.0, 0.0, 17.0]], "empty": ["Zr -1.08 1.88 0.00", "Zr -2.81 4.87 0.00", "S -0.90 3.76 1.49", "S -2.80 2.66 -1.49", "Zr 1.08 -1.88 0.00", "S 2.80 -2.66 1.49", "S 0.90 -3.76 -1.49", "Zr 3.03 1.75 -0.27", "S 4.54 0.57 1.35", "S 2.62 -0.50 -1.39", "Zr 0.93 4.80 -0.05", "S 2.76 3.65 1.35", "S 0.88 2.52 -1.39", "S -0.93 5.82 -1.49", "Zr 4.62 -1.59 -0.05", "S 6.44 -0.50 -1.50", "S 4.75 2.74 -1.58", "S 2.79 5.82 -1.50", "Zr -4.62 1.59 0.05", "S -2.62 0.50 1.38", "S -4.54 -0.57 -1.35", "Zr -3.03 -1.75 0.27", "S -0.88 -2.52 1.39", "S -2.76 -3.65 -1.35"], "landing_from_above": ["Sc 0.70 2.07 1.89", "Zr -0.63 1.83 -0.80", "Zr -2.74 4.77 -0.27", "S -0.95 3.61 1.09", "S -2.85 2.65 -1.70", "Zr 0.81 -1.84 0.42", "S 2.80 -2.59 1.56", "S 0.79 -3.66 -1.16", "Zr 2.66 1.83 -0.55", "S 4.22 0.54 1.08", "S 1.21 -0.08 -1.35", "Zr 0.93 4.87 -0.22", "S 2.60 3.57 1.34", "S 1.04 3.10 -2.10", "S -0.97 6.01 -1.67", "Zr 4.90 -1.72 0.21", "S 6.50 -0.60 -1.37", "S 4.68 2.80 -1.68", "S 2.88 6.05 -1.48", "Zr -4.86 1.77 -0.28", "S -0.95 0.11 1.14", "S -4.15 -0.55 -0.99", "Zr -2.79 -1.86 0.65", "S -0.87 -2.97 1.94", "S -2.67 -3.59 -1.06"], "top_of_the_path": ["Sc 1.76 1.18 -2.19", "Zr -0.76 1.99 -0.50", "Zr -2.86 4.83 0.13", "S -0.93 3.57 1.37", "S -2.89 2.75 -1.48", "Zr 0.92 -1.78 -0.04", "S 2.62 -2.60 1.66", "S 0.97 -3.79 -1.38", "Zr 2.91 1.52 0.52", "S 4.71 0.47 1.82", "S 2.93 -0.63 -1.17", "Zr 0.87 4.92 -0.04", "S 2.58 3.76 1.52", "S 0.59 3.28 -2.06", "S -1.06 5.99 -1.32", "Zr 4.68 -1.65 0.36", "S 6.36 -0.57 -1.30", "S 4.25 2.48 -1.35", "S 2.75 5.86 -1.44", "Zr -4.96 1.80 -0.25", "S -0.73 -0.38 -1.43", "S -4.50 -0.43 -1.38", "Zr -2.72 -1.87 -0.28", "S -0.99 -2.51 1.43", "S -2.75 -3.86 -1.56"]}, "notes_on_the_results": {"doubts": ["The finer k-mesh moved r²SCAN+rVV10's barrier from 1.30 to 1.07 eV, so it probably depends on the cell's size too."]}, "run_times": ["relaxation with r²SCAN+rVV10 in our DFT code (3 atoms): 7 s on 8 vCPUs (AMD EPYC).", "starting structures, relaxed by the learned potential PET-MAD-S 1.6 (46 atoms): 48 s on 4 vCPUs (AMD EPYC).", "r²SCAN+rVV10 relaxations in our DFT code, with searches for lower electronic states, 31 runs (46 to 47 atoms): 111 to 710 s each on 16 vCPUs (AMD EPYC, AMD EPYC 9755, Intel Xeon).", "a search for resting places and paths, by the learned potential PET-MAD-S 1.6 (47 atoms): 1,053 s on 8 vCPUs (AMD EPYC).", "r²SCAN+rVV10 climbing elastic band in our DFT code, with a search for lower electronic states at its top, 8 runs (47 atoms): 379 to 2,619 s each on 16 vCPUs (AMD EPYC, Intel Xeon).", "single points in our DFT code, with searches for lower electronic states, by r²SCAN+rVV10, rev-vdW-DF2, RPBE, 7 runs (1 to 47 atoms): 48 to 1,041 s each on 16 vCPUs (AMD EPYC, AMD EPYC 9755, Intel Xeon, Intel Xeon 6975P-C).", "HSE06+rVV10 single point in our DFT code, started from r²SCAN+rVV10's, with searches for lower electronic states, 2 runs (47 atoms): 32 to 42 s each on one H100.", "single points in our DFT code, with searches for lower electronic states, by r²SCAN+rVV10 (46 atoms): 140 s on 16 vCPUs (Intel Xeon).", "HSE06+rVV10 single point in our DFT code, started from r²SCAN+rVV10's, with searches for lower electronic states, 2 runs (1 to 46 atoms): 12 to 54 s each on one H200.", "r²SCAN+rVV10 relaxation of the solid metal in our DFT code (2 atoms): 35 s on 8 vCPUs (AMD EPYC)."]}